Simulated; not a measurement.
{"formula": "Nb6WRh", "space_group": "I4/mmm", "property": "optical response and colour of a metal", "method": {"name": "r²SCAN", "program": "dft", "known_error": "In our tests on 21 metals, its reflectance near 633 nm missed the measured one by 4 percentage points in the median, but by 19 to 28 in copper, TiN and AuAl₂, and in an earlier test by 38 in VN."}, "notes": ["The spectrum is that of independent particles, without local fields or spin–orbit coupling. The free electrons' damping isn't calculated, but taken as 0.1 eV. The transitions between bands are smeared by 0.1 eV, and their lifetimes, which would smooth peaks and dips, are left out.", "A reflectance is a flat surface's at normal incidence, and the colour is that of its mirror reflection in daylight. They and ε are means over polarisations. The film is free-standing and has that mean ε, and the sunlight is AM1.5G. The sphere is far smaller than the wavelength, and a value for a range is a mean over photon energy.", "The lowest plasmon is taken as the first energy at which ε₁ rises through zero with an ε₂ under 2, or under 5 if that zero is sharp. The strongest peak of energy loss can lie far higher. Over 8 eV ε₁ often grazes zero, so the plasmon can be many eV wide, and another zero could have counted. Its energy hasn't been tested against measurement."], "values": {"unscreened_plasma_energy_of_free_electrons_eV": 5.48, "least_unscreened_plasma_energy_over_polarisations_eV": 4.41, "polarisation_of_plasmon_and_onset": "across c", "lowest_plasmon_eV": 11.39, "interband_onset_eV": null, "reflectance_percent": {"450 nm": 59, "550 nm": 63, "633 nm": 66, "650 nm": 66}, "permittivity_at_633_nm": {"ε1": -9.3, "ε2": 29}, "interband_ε2": {"0.5 eV": 111, "0.75 eV": 80, "1 eV": 62, "1.25 eV": 51, "1.5 eV": 39, "2 eV": 28, "3 eV": 19, "5 eV": 16}, "plasmonic_quality_−ε1/ε2_at_633_nm": 0.32, "colour_CIELAB": {"L*": 84, "a*": 1, "b*": 4, "C*": 4}, "sunlight_absorbed_by_an_opaque_piece_percent": 31, "daylight_through_a_10_nm_film_percent": 16, "width_of_hyperbolic_range_eV": 0.0, "absorption_of_a_small_sphere_in_water_um2_per_um3": {"400 to 700 nm": 11, "700 to 1350 nm": 3.0}, "mean_interband_ε2_from_800_to_2500_nm": 65}, "structure": {"cell": {"a": 4.587, "c": 13.051}, "sites": [["Nb", "4e", 0, 0, 0.2472], ["Nb", "8g", 0, 0.5, 0.1229], ["W", "2a", 0, 0, 0], ["Rh", "2b", 0, 0, 0.5]], "relaxed_in": "r²SCAN", "starting_structure": "a calculated one from the Alexandria database"}, "ground_state": {"method": "r²SCAN", "program": "dft", "energy_above_hull_meV_per_atom": 45, "magnetic_order": "none"}, "notes_on_the_results": {"notes": ["The free electrons' plasma energy is 5.48 eV (5.9 across c and 4.4 along c). The plasmon is given for light polarised across c, where the crystal conducts best. That polarisation's ε₁ first rises through zero at 3.69 eV, but with an ε₂ of 15 that is too damped to count as a plasmon. The lowest zero that is sharp, or has little loss, is the plasmon at 11.39 eV.", "Up to 8 eV, the mean ε₂ of the transitions between bands has a local peak of 20 at 4.6 eV. For light polarised across c, the ε₂ of the transitions between bands is already over 1 at 0.3 eV, the lowest energy that is looked at, so no onset is given. A clear window, in which it stays under 1 just above the plasmon, is looked for only where the plasmon lies under 5 eV.", "At 633 nm, depending on the polarisation, it reflects 64% across c and 68% along c, a contrast of 4 points.", "The absorption of a small sphere of it in water has no strong, clear peak between 0.5 and 5 eV, but rises to 30 μm² per μm³ by 5 eV. The sphere's plasmon needs ε₁ near −3.5 and a small ε₂.", "From 3.70 eV to 4.42 eV, ε₁ is negative for one polarisation and positive for another. But to count as hyperbolic it has to be larger in size than ε₂ in both, and no such range is 0.05 eV wide. Within that stretch it comes nearest at 3.84 eV, where ε is 0.96 + 16i across c and −2.4 + 16i along c."]}, "run_times": {"this_property": ["r²SCAN single point with independent-particle optics (8 atoms, 512 k-points, 138 bands, k·p interpolation between the k-points): 3.0 min on 4 vCPUs (Intel Xeon)."]}}